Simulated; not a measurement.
{"formula": "Cs2WSe4", "space_group": "Pnma", "property": "orbital make-up of the electronic states", "method": {"name": "r²SCAN+rVV10, with Löwdin's projections of the states", "program": "our DFT code", "known_error": "In our tests on 61 crystals, our DFT code and VASP agreed within 0.05 eV on a centre and 1 point on a share nine times in ten, but another choice of orbitals often changes a share by 10 to 60% of itself, and typically moves a centre by 0.1 eV, or by 0.3 for an early metal's d and 0.7 for a metal's p."}, "notes": ["Our DFT code projects the states on free atoms' orbitals, made orthogonal by Löwdin's method, and our own script averages over energy, so counts and shares are approximate.", "A shell's centre is the mean energy of the middle 80% of its filled states, over all its element's atoms, and its marks are the means around their 10% and 90% points. Its count includes its share of the bonds, so a formally empty shell has one too.", "Energies are from the valence-band top, and states are counted down to −17 eV. A shell may have gaps between its marks, so its centre is a mean and needn't be a level. Weight in a distant band can pull a mark far out, and the centre too.", "The shares of the highest filled and the lowest empty state are means over any states that are degenerate with them. Those within 0.3 eV can differ, since a flatter band nearby can outweigh that state.", "The rest of the states lies in shells that aren't named, such as most elements' outer s, or in no orbital, as between the atoms. Most metals' empty p shells aren't projected on, so their neighbours' counts and shares take in part of that weight.", "The empty d shell of Cs isn't projected on, so the other atoms' shares take in part of that weight.", "These states are calculated without spin–orbit coupling, which would split Cs 5p, Se 4p and W 5d.", "The remaining notes are on the crystal's structure and ground state.", "The gap in r²SCAN+rVV10 is typically 20 to 30% too narrow, by our tests."], "values": {"filled_shells": {"Cs 5p": {"electrons_per_atom": 6.0, "centre_eV": -7.68, "lower_mark_eV": -7.8, "upper_mark_eV": -7.5}, "W 5d": {"electrons_per_atom": 4.7, "centre_eV": null, "lower_mark_eV": null, "upper_mark_eV": -2.3}, "Se 4p": {"electrons_per_atom": 4.6, "centre_eV": -1.73, "lower_mark_eV": -3.2, "upper_mark_eV": -0.3}}, "shares_within_0.3_eV_of_the_valence_band_top_percent": {"Se 4p": 97, "W 5d": 1, "the rest": 2}, "shares_within_0.3_eV_of_the_conduction_band_bottom_percent": {"W 5d": 55, "Se 4p": 36, "the rest": 9}, "shares_of_the_highest_filled_state_percent": {"Se 4p": 99, "the rest": 1}, "shares_of_the_lowest_empty_state_percent": {"W 5d": 59, "Se 4p": 29, "the rest": 12}}, "structure": {"cell": {"a": 10.355, "b": 7.457, "c": 13.093}, "sites": [["Cs", "4c", 0.041, 0.25, 0.1624], ["Cs", "4c", 0.3403, 0.25, 0.8954], ["W", "4c", 0.249, 0.25, 0.5789], ["Se", "4c", 0.2087, 0.25, 0.405], ["Se", "4c", 0.4701, 0.25, 0.6114], ["Se", "8d", 0.1555, 0.5014, 0.6509]], "relaxed_in": "r²SCAN+rVV10", "starting_structure": "a calculated one from the Open Quantum Materials Database"}, "ground_state": {"method": "r²SCAN+rVV10", "program": "our DFT code", "energy_above_hull_meV_per_atom": 0, "magnetic_order": "none"}, "notes_on_the_results": {"notes": ["Part of W 5d lies far down, among the s bands, which pull its lower mark down to −6.8 eV, and can pull its centre too, which comes out at −2.71 eV, so neither is given as a value.", "The highest energy at which Cs 5p holds most of the states is −7.48 eV, and the next band begins 3.75 eV above that."]}, "run_times": {"this_property": ["Our DFT code, r²SCAN+rVV10 single point with density of states (28 atoms, 36 k-points, 240-point k-mesh for the density of states): 2.4 min on 16 vCPUs (AMD EPYC)."]}}